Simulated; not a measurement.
{"formula": "KLiCeO3", "space_group": "P2_1/m", "property": "relaxed structure and formation energy", "method": {"name": "r²SCAN", "program": "dft", "known_error": "On oxides and halides in our tests, it missed measured formation enthalpies by 0.07 eV per atom and volumes by 1% on average. Its competing phases and elements may have used any of our builds. Put on one zero, their energies agreed within 0.13 meV per atom in nine of ten, but about one magnetic run in fifty ended in another state."}, "notes": ["A learned potential took the relaxation's first steps, and DFT finished it. No distortion of lower symmetry was looked for, except any that an order of spins or orbitals brings, so the crystal may be unstable against one.", "The hull is built from a list of measured and predicted phases of these elements, in the same method. Most of those were relaxed by a learned potential and then loosely by DFT, which in a few left the potential's cell as it was.", "A label such as O1 counts that element's sites, in the structure's order.", "The formation energy is relative to bcc K, bcc Li, fcc Ce and O₂ molecules.", "Our list of phases has no other structure of this formula, so none was compared.", "The gap in r²SCAN is typically 20 to 30% too narrow, by our tests."], "values": {"formation_energy_eV_per_atom": -2.708, "energy_above_hull_meV_per_atom": 38, "cohesive_energy_eV_per_atom": 5.2, "band_gap_eV": 2.58, "gap_is_direct": false, "least_direct_gap_eV": 2.61, "density_g_per_cm3": 4.01, "volume_Å3_per_atom": 16.16, "magnetic_order": "none", "dimensions_of_bonding": 3, "is_polar": false, "nearest_neighbours_Å": {"Li–O": 1.89, "Ce–O": 2.14, "K–O": 2.78}, "neighbours": {"K": "7 O (1 at 2.78, 4 at 2.93 and 2 at 3.12 Å) and 1 Li at 2.98 Å [1 more O at 3.51 Å]", "Li": "4 O (1 at 1.89, 1 at 1.92 and 2 at 1.99 Å) [LiO₄, with angles of 98, 106 and 126°]", "Ce": "6 O at 2.14 to 2.34 Å [CeO₆ octahedron, angles 78 to 105°]", "O1": "3 Li (1 at 1.89 and 2 at 1.99 Å), 1 Ce at 2.14 Å and 2 K at 2.93 Å", "O2": "3 Ce (1 at 2.33 and 2 at 2.34 Å) and 2 K at 2.93 Å", "O3": "1 Li at 1.92 Å, 2 Ce at 2.25 Å and 3 K (1 at 2.78 and 2 at 3.12 Å)"}, "shortest_distances_of_other_pairs_Å": {"Li–Li": 2.35, "Li–Ce": 2.89, "K–K": 3.56, "Ce–Ce": 3.56, "K–Ce": 3.78}, "lowest_mixture_of_other_formulas": [{"formula": "K2CeO3", "space_group": "C2/m", "share_of_atoms": 0.5, "formation_energy_eV_per_atom": -2.642, "structure_is_by_analogy": true}, {"formula": "CeO2", "space_group": "Fm-3m", "share_of_atoms": 0.25, "formation_energy_eV_per_atom": -3.718, "structure_is_from": "the Materials Project"}, {"formula": "Li2O", "space_group": "Fm-3m", "share_of_atoms": 0.25, "formation_energy_eV_per_atom": -1.982, "structure_is_from": "the Materials Project"}], "energy_above_that_mixture_meV_per_atom": 38}, "structure": {"cell": {"a": 7.43, "b": 3.558, "c": 7.563, "beta": 104.06}, "sites": [["K", "2e", 0.2405, 0.25, 0.1948], ["Li", "2e", 0.5923, 0.25, 0.0723], ["Ce", "2e", 0.1699, 0.25, 0.6733], ["O", "2e", 0.4529, 0.25, 0.8279], ["O", "2e", 0.8535, 0.25, 0.5329], ["O", "2e", 0.8578, 0.25, 0.1536]], "relaxed_in": "r²SCAN", "before_relaxation": {"source": "a calculated one from the Alexandria database", "space_group": "P2_1/m", "cell": {"a": 7.482, "b": 3.586, "c": 7.735, "beta": 104.7}, "sites": [["K", "2e", 0.2445, 0.25, 0.202], ["Li", "2e", 0.5943, 0.25, 0.0727], ["Ce", "2e", 0.1676, 0.25, 0.6734], ["O", "2e", 0.4525, 0.25, 0.8273], ["O", "2e", 0.8524, 0.25, 0.5284], ["O", "2e", 0.8616, 0.25, 0.1587]]}}, "notes_on_the_results": {"notes": ["Through its 4 O, Li shares edges with 2 Li and 2 Ce, and corners with 2 Li (Li–O–Li 126°) and 1 Ce. Through its 6 O, Ce shares edges with 2 Li and 4 Ce, and a corner with 1 Li. That count leaves out K.", "No moments survive from a start with parallel spins.", "The band gap is indirect, from a point near k = (0.49, 0.44, 0.01) to the zone-boundary point k = (0.5, 0, −0.5). The least direct gap lies at the zone-boundary point k = (0.5, 0, 0). Here k is in the reciprocal axes of the conventional cell."]}, "run_times": {"relaxation_and_ground_state": ["The learned potential PET-MAD, first guess at the structure, which DFT may not use (12 atoms): 12 s on 4 vCPUs (AMD EPYC).", "r²SCAN single point, 2 runs (12 atoms): 8 s (48 k-points, spin-polarised) and 11 s (192 k-points) on 4 vCPUs (AMD EPYC).", "r²SCAN relaxation (12 atoms, 48 k-points, 6 steps): 17 s on 4 vCPUs (Intel Xeon).", "r²SCAN single point with band energies (12 atoms, 48 k-points, bands at 125 k-points): 9 s on 16 vCPUs (Intel Xeon).", "r²SCAN single point with band energies (12 atoms, 48 k-points, bands at 48 k-points): 18 s on 4 vCPUs (Intel Xeon).", "Together these used 6.8 vCPU-minutes."]}}